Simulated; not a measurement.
{"formula": "RbPa(PO4)2", "space_group": "P-3", "property": "relaxed structure and formation energy", "method": {"name": "r²SCAN", "program": "dft", "known_error": "On compounds of Pa to Cm in our tests, with or without rVV10, it missed over 50 measured formation enthalpies by 0.07 to 0.08 eV per atom and 147 volumes by 2.2% on average. Its competing phases and elements may have used any of our builds. Put on one zero, their energies agreed within 0.13 meV per atom in nine of ten, but about one magnetic run in fifty ended in another state."}, "notes": ["The values with spin–orbit coupling rest on a further run, with no atom moved. All the others leave it out. With Pa to Cm we haven't tested the coupling's effect on the formation energy against measurement, and it can differ much between functionals and between programs.", "The hull is built from a list of measured and predicted phases of these elements, in the same method. Most of those were relaxed by a learned potential and then loosely by DFT, which in a few left the potential's cell as it was.", "In our tests the cohesive energies of Th to Cm missed by up to 1 eV per atom.", "A label such as O1 counts that element's sites, in the structure's order.", "The formation energy is relative to bcc Rb, tetragonal Pa, black P (measured enthalpies usually start from red P or else from white P, which lies higher) and O₂ molecules.", "Our list of phases has no other structure of this formula, so none was compared.", "Few compounds of Pa have been made, so a missing competing phase is likelier than usual.", "Protactinium has no stable isotope, so this crystal is radioactive.", "Where empty 5f levels set the gap, that in r²SCAN can be far narrower than a hybrid functional's, and we haven't tested it against measurement.", "With spin–orbit coupling a gap in r²SCAN is usually too narrow, so it needn't be nearer the real one than the gap without."], "values": {"formation_energy_eV_per_atom": -2.865, "energy_above_hull_meV_per_atom": 0, "cohesive_energy_eV_per_atom": 5.92, "band_gap_eV": 2.92, "gap_is_direct": true, "least_direct_gap_eV": 2.92, "density_g_per_cm3": 4.04, "volume_Å3_per_atom": 17.37, "magnetic_order": "none", "formation_energy_with_spin_orbit_eV_per_atom": -2.875, "band_gap_with_spin_orbit_eV": 2.77, "least_direct_gap_with_spin_orbit_eV": 2.77, "dimensions_of_bonding": 3, "is_polar": false, "nearest_neighbours_Å": {"P–O": 1.48, "Pa–O": 2.17, "Rb–O": 3.18}, "neighbours": {"Rb": "12 O (6 at 3.18 and 6 at 3.50 Å)", "Pa": "6 O at 2.17 Å [PaO₆ octahedron]", "P": "4 O (1 at 1.48 and 3 at 1.57 Å)", "O1": "1 P at 1.48 Å and 3 Rb at 3.18 Å", "O2": "1 P at 1.57 Å, 1 Pa at 2.17 Å and 1 Rb at 3.50 Å"}, "shortest_distances_of_other_pairs_Å": {"Rb–P": 3.88}, "lowest_mixture_of_other_formulas": [{"formula": "PaO(PO4)", "space_group": "C2/c", "share_of_atoms": 0.583, "formation_energy_eV_per_atom": -3.158, "structure_is_from": "Alexandria"}, {"formula": "RbPO3", "space_group": "P2_1/c", "share_of_atoms": 0.417, "formation_energy_eV_per_atom": -2.446, "structure_is_from": "the Materials Project"}], "energy_above_that_mixture_meV_per_atom": -4}, "structure": {"cell": {"a": 5.265, "c": 8.682}, "sites": [["Rb", "1a", 0, 0, 0], ["Pa", "1b", 0, 0, 0.5], ["P", "2d", "1/3", "2/3", 0.2785], ["O", "2d", "1/3", "2/3", 0.1085], ["O", "6g", 0.0988, 0.3671, 0.3502]], "relaxed_in": "r²SCAN", "before_relaxation": {"source": "a calculated one from the Alexandria database", "space_group": "P-3", "cell": {"a": 5.436, "c": 8.79}, "sites": [["Rb", "1a", 0, 0, 0], ["Pa", "1b", 0, 0, 0.5], ["P", "2d", "1/3", "2/3", 0.2811], ["O", "2d", "1/3", "2/3", 0.1116], ["O", "6g", 0.1311, 0.365, 0.3525]]}}, "notes_on_the_results": {"notes": ["DFT reaches this structure both by itself and after a learned potential has taken the relaxation's first steps. No distortion of lower symmetry was looked for, except any that an order of spins or orbitals brings, so the crystal may be unstable against one.", "Through its 6 O, Pa shares corners with 6 P. Through its 4 O, P shares corners with 3 Pa. That count leaves out Rb.", "No moments survive from a start with parallel spins.", "The band gap is direct, at Γ. The conduction bands are as low at A, to within 0.01 eV."]}, "run_times": {"relaxation_and_ground_state": ["The learned potential PET-MAD, first guess at the structure, which DFT may not use (12 atoms): 14 s on 4 vCPUs (Intel Xeon).", "r²SCAN single point, 4 runs (12 atoms): from 7 s (36 k-points) to 13 s (192 k-points) on 4 vCPUs, summing to 42 s.", "r²SCAN relaxation, 2 runs (12 atoms): 16 s (36 k-points, 7 steps) and 32 s (48 k-points, 8 steps) on 4 vCPUs.", "r²SCAN single point with band energies, 2 runs (12 atoms, 48 k-points): 5 s (bands at 6 k-points) and 10 s (bands at 52 k-points) on 4 vCPUs (Intel Xeon).", "r²SCAN+SOC single point with band energies, 2 runs (12 atoms, 36 k-points): 7 s (bands at 9 k-points) and 8 s (with a search for the band edges over many further k-points) on 16 vCPUs (AMD EPYC).", "Together these used 12 vCPU-minutes."]}}